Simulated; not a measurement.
{"formula": "SmRu4B4", "space_group": "I4_1/acd", "property": "electric field gradients and quadrupole couplings", "method": {"name": "r²SCAN", "program": "our DFT code", "known_error": "In our tests on 74 crystals, 83 quadrupole couplings of various elements lay typically 10% from the measured ones, and within 25% four times in five, though small ones can be far off."}, "notes": ["The gradients are for atoms at rest. Vzz is the tensor's principal value of largest size. A coupling is the size of eQVzz/h, for the isotope's tabulated quadrupole moment Q (Stone, IAEA, INDC(NDS)-0833, 2021).", "In our tests on five metals of lanthanides with 4f in the core, each relaxed in both codes, our DFT code's and VASP's gradients at atoms other than the lanthanide and Pt differed by up to a quarter, and small ones and their asymmetries by more.", "Any hyperfine field from the 4f moments of Sm is left out.", "The remaining notes are on the crystal's structure and ground state.", "A real form can lie above another if it is made at high pressure or temperature. DFT can also misrank two forms, as r²SCAN puts rutile above anatase, and hcp Co above bcc.", "Sm is calculated as trivalent, with its 4f electrons held in the core, so their moment and levels are left out. Its PAW file is pslibrary's, regenerated with an added f projector that was set by agreement with VASP."], "caution": "Some of these results are doubtful; see the notes after them.", "structure": {"origin_choice": 2, "cell": {"a": 7.485, "c": 15.034}, "sites": [["Sm", "8b", 0, 0.25, 0.125], ["Ru", "32g", 0.1154, 0.1038, 0.4366], ["B", "32g", 0.1429, 0.0834, 0.2935]], "relaxed_in": "r²SCAN", "starting_structure": "a calculated one from the Materials Project"}, "values": {"sites": {"Sm": {"Vzz_1e21_V_per_m2": null}, "Ru": {"Vzz_1e21_V_per_m2": -5.66, "asymmetry": 0.85, "isotope": "101Ru", "quadrupole_coupling_size_MHz": 62.9, "highest_NQR_line_MHz": 17.1}, "B": {"Vzz_1e21_V_per_m2": 0.4, "asymmetry": 0.76, "Vzz_axis": "at 64° to its shortest bond (to B)", "isotope": "11B", "quadrupole_coupling_size_MHz": 0.393, "highest_NQR_line_MHz": 0.215}}}, "ground_state": {"method": "r²SCAN", "program": "our DFT code", "energy_above_hull_meV_per_atom": 16, "magnetic_order_without_4f_moments": "none"}, "notes_on_the_results": {"notes": ["In 10²¹ V/m², Vzz comes out as −4.77 (asymmetry 0.50) at Sm. That isn't given as a value, since the 4f electrons are frozen as a round shell, which leaves out their own gradient.", "By Löwdin's projections, B's p orbital along the axis of Vzz holds 0.83 electrons, and the two across it 0.85 each on average. These counts move charge from anions to cations, so they compare only between sites with like neighbours, and to about 0.03 electron. In our tests an imbalance of under 0.2 electron followed the gradient poorly.", "At Ru, a coarser mesh of k-points may change the gradient by up to a quarter, or by 0.04 × 10²¹ V/m² where it is small.", "Where the asymmetry is near 1, Vzz's sign and axis say little.", "The remaining notes are on the crystal's structure and ground state.", "Another structure of this formula, one built by analogy with a form of SmOs₄B₄, in space group P4_2/n, lies 16 meV per atom below the crystal."]}, "run_times": {"this_property": ["Our DFT code, r²SCAN single point with electric field gradients, 2 runs (36 atoms): 13 s (147 k-points) and 23 s (245 k-points) on 16 vCPUs (AMD EPYC).", "Our DFT code, r²SCAN single point (36 atoms, 200 k-points): 30 s on 16 vCPUs (AMD EPYC).", "Together these used 18 vCPU-minutes."]}}